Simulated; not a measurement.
{"formula": "Tl5I3Br2", "space_group": "C2/m", "property": "refractive index and optical absorption", "method": {"name": "r²SCAN+rVV10 by independent particles, moved to HSE06's gap, without excitons, local fields, phonons or spin–orbit coupling", "program": "dft", "known_error": "In our tests on 54 crystals with direct gaps over 1.2 eV, it missed the refractive index measured below the gap by 3% on average, while Abbe numbers were about a quarter too high, and absorption near the edge was often only half the measured."}, "notes": ["The onsets share the error of HSE06's gap. In our tests on ten halides of Tl or Pb, HSE06 without spin–orbit coupling missed the measured gap by 0.3 eV on average, either way.", "In our tests on five halides of Tl or Pb, HSE06's gap with the coupling was 0.4 to 1.0 eV narrower than the measured one.", "Coordinates of k are in the reciprocal axes of the conventional cell.", "The remaining notes are on the crystal's structure and ground state.", "Without spin–orbit coupling, the gap in r²SCAN+rVV10 of a halide of Tl or Pb is typically about 10% too narrow.", "With spin–orbit coupling a gap in r²SCAN+rVV10 is usually too narrow, so it needn't be nearer the real one than the gap without."], "caution": "Some of these results are doubtful; see the notes after them.", "values": {"refractive_index_at_long_wavelengths": 2.33, "electronic_permittivity": 5.45, "refractive_index_at_589_nm": 2.51, "refractive_index_at_589_nm_by_polarisation": {"at 14° from c": 2.5, "along b": 2.52, "at 15° from a": 2.52}, "birefringence_at_long_wavelengths": 0.017, "birefringence_at_589_nm": 0.021, "abbe_number": null, "onset_of_direct_absorption_at_1_per_μm_eV": 2.68, "onset_above_band_gap_eV": 0.09, "onset_of_direct_absorption_at_10_per_μm_eV": 3.5, "direct_absorption_at_589_nm_per_μm": 0, "efficiency_of_an_ideal_solar_cell_0.5_μm_thick_by_direct_absorption_percent": 8.6}, "structure": {"cell": {"a": 16.024, "b": 4.85, "c": 11.555, "beta": 118.93}, "sites": [["Tl", "2a", 0, 0, 0], ["Tl", "4i", 0.1942, 0, 0.8185], ["Tl", "4i", 0.4039, 0, 0.6147], ["I", "2c", 0, 0, 0.5], ["I", "4i", 0.2118, 0, 0.2991], ["Br", "4i", 0.4042, 0, 0.092]], "relaxed_in": "r²SCAN+rVV10", "starting_structure": "a calculated one from the Alexandria database"}, "ground_state": {"method": "r²SCAN+rVV10", "program": "dft", "energy_above_hull_meV_per_atom": 27, "magnetic_order": "none"}, "notes_on_the_results": {"notes": ["Every transition is moved up by 0.36 eV, which makes the least direct gap 2.61 eV, as in HSE06. That is also its band gap, to within 0.02 eV.", "The transition across r²SCAN+rVV10's least direct gap, at the zone-boundary point k = (0, 0, 0.5), is allowed: its Kane energy 2|p|²/m is 1.14 eV, as a mean over polarisations.", "The polarisations' onsets lie close together: their spread, from where one reaches 1 per μm to where all do, is 0.04 eV.", "Up to 10 eV, the mean ε₂, smoothed by 0.1 eV, has peaks of 14 at 4.9 eV and 3.5 at 8.7 eV.", "The mean index rises by 0.1777 from 656 to 486 nm, for an Abbe number of 8.5, which doesn't count, since the crystal absorbs at or near those wavelengths.", "Sunlight (AM1.5G) offers 5.1 mA/cm² above the band gap of 2.59 eV, of which a film 500 nm thick on a mirror, with no reflection at its front, absorbs 4.1. With only the radiative loss of a perfect absorber with that gap, a film's efficiency would be 8.6%.", "Spin–orbit coupling, which is left out, narrows the least direct gap by 0.35 eV, and may move the onsets by as much. A solar cell's efficiency could be far from this one."]}, "run_times": {"this_property": ["HSE06 single point with band energies (10 atoms, 30 k-points, bands at 5 k-points): 36 s on 16 vCPUs (Intel Xeon).", "r²SCAN+rVV10 single point with independent-particle optics (10 atoms, 48 k-points, 12-point k-mesh for the optics, 131 bands, k·p interpolation between the k-points): 93 s on 4 vCPUs (Intel Xeon).", "r²SCAN+rVV10 single point with independent-particle optics (10 atoms, 48 k-points, 1 k-point for the optics, 22 empty bands): 67 s on 4 vCPUs (Intel Xeon).", "Together these used 20 vCPU-minutes."]}}